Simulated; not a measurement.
{"material": "amorphous Al₄₉Ca₂₁Ge₁₆Si₁₄ oxide", "family": "silicate glasses and oxynitrides", "design": {"base": "Al", "second": "Ca", "second_percent": 21, "third": "Si", "third_percent": 14, "fourth": "Ge", "fourth_percent": 16, "nitrogen": 0}, "nominal_atomic_percent": {"Al": 19.25, "Ca": 8.25, "Ge": 6.29, "O": 60.71, "Si": 5.5}, "method": "One cell of this glass, which learned potentials quenched from the melt and DFT then relaxed. One cell's values scatter about the glass's. Springs kept the hot anions from pairing. So fast a quench leaves more disorder than a real glass has, and the composition may really crystallise or unmix. VASP then calculated the cells in r²SCAN+rVV10 at one k-point, without spin. A cell counts as relaxed if no force is over 0.15 eV/Å. A learned potential proposes how the ions follow a strain or a field, and directions in which it slides are pinned. That can leave one cell's modulus a fifth too high. The moduli are Voigt's averages, an upper bound. Neighbours are counted within 1.32 times the cation's usual distance to its three nearest anions, and their means are over the cations. The mean bond length averages each kind of bond's median. The formation energy is from the elements' crystals and molecules, whose runs had their own cutoff and k-meshes, with no correction. The electrons' responses are plain r²SCAN's. The spectrum is of independent electrons on a finer mesh, with the empty bands raised by HSE06's shift. Tauc's line is fitted where α is 30,000 to 200,000 per cm, and no gap is given where it ends well below the cells' lowest transitions. The index is at 633 nm, from ε∞ in a finite field, with that spectrum's dispersion.", "check_against_measurements": {"summary": "Against measurements on dense films and bulk glasses of oxides and oxynitrides, this method's mean error, and its root-mean-square error in a change, were: density 1% low and 5% (45 cases); Young's modulus 18% low and 21% (29 cases); index 1% high and 3% (34 cases); dielectric constant κ 3% low and 37% (76 cases); Tauc gap 13% low and 23% (31 cases, and 1 with no value). Over amorphous materials of all sorts, they were 1% high and 2% for 50 bond lengths, and 1% high and 13% for 53 coordination numbers. No formation energy or thermal conductivity was compared.", "properties": {"density": {"bar": "met", "least_change_taken_as_resolved": "12%"}, "Young's modulus": {"bar": "missed, with an error in a change of 21% (23% among films), against a bar of 11% and 64% for predicting no change", "least_change_taken_as_resolved": "26%"}, "refractive index": {"bar": "missed, with an error in a change of 4.1% among films, against a bar of 3.5% and 19% for predicting no change", "least_change_taken_as_resolved": "7%"}, "dielectric constant κ": {"bar": "missed, with an error in a change of 37% (45% among films), against a bar of 15% and 90% for predicting no change", "least_change_taken_as_resolved": "45%"}, "Tauc gap": {"bar": "missed, with an error in a change of 23%, against a bar of 9% and 39% for predicting no change", "least_change_taken_as_resolved": "26%"}, "mean bond length": {"bar": "missed, with an error in a change of 2.7% among films, against a bar of 2% and 22% for predicting no change", "least_change_taken_as_resolved": "4%"}, "mean coordination number": {"bar": "missed, with an error in a change of 13% (15% among films), against a bar of 10% and 69% for predicting no change", "least_change_taken_as_resolved": "17%"}}}, "atoms_in_the_cell": {"Al": 18, "Ca": 8, "Ge": 6, "O": 59, "Si": 6}, "density_g_per_cm3": 3.19, "youngs_modulus_gpa": 93.277, "mean_coordination": 4.684, "mean_bond_length_angstrom": 1.936, "formation_energy_ev_per_atom": -2.974, "bulk_modulus_gpa": 72.545, "shear_modulus_gpa": 36.275, "failures": [], "structure_from_the_learned_potential": {"cubic_cell_side_angstrom": 10.755, "positions_angstrom": {"Al": [[4.084, 9.085, 6.06], [4.765, 10.606, 1.735], [0.912, 8.169, 8.488], [8.56, 9.673, 8.523], [10.511, 1.706, 5.818], [7.972, 3.487, 5.044], [8.528, 5.628, 2.393], [7.706, 5.068, 10.362], [3.288, 0.93, 4.574], [2.637, 6.344, 4.342], [2.928, 0.84, 10.057], [3.796, 7.742, 8.989], [10.226, 9.324, 6.469], [1.971, 3.054, 6.297], [2.151, 0.114, 7.497], [5.107, 2.879, 6.03], [5.442, 0.761, 8.31], [10.543, 7.64, 3.868]], "Ca": [[7.252, 0.389, 5.346], [5.322, 6.763, 1.388], [1.694, 8.927, 0.968], [9.051, 8.597, 1.174], [0.192, 4.208, 3.353], [4.468, 4.018, 9.247], [9.388, 6.271, 7.457], [7.649, 7.892, 4.944]], "Ge": [[3.579, 4.376, 1.955], [6.332, 9.112, 10.095], [1.391, 3.229, 0.176], [2.362, 5.549, 7.465], [6.853, 1.955, 0.237], [8.511, 0.681, 2.398]], "O": [[4.721, 3.467, 2.89], [8.5, 9.845, 6.721], [0.99, 6.408, 3.802], [3.688, 0.573, 8.487], [2.246, 8.272, 9.611], [2.621, 5.297, 5.74], [3.451, 2.5, 5.454], [4.303, 4.93, 0.505], [10.626, 10.174, 0.505], [1.211, 1.5, 6.89], [3.593, 7.819, 4.802], [9.97, 7.876, 5.501], [5.997, 7.233, 3.481], [9.308, 5.511, 9.717], [7.93, 4.348, 6.606], [8.837, 2.033, 5.538], [10.611, 10.726, 5.201], [1.952, 3.599, 1.874], [2.872, 2.573, 10.309], [9.499, 0.354, 9.008], [7.987, 8.606, 9.909], [4.257, 9.074, 2.592], [5.118, 7.857, 10.136], [0.088, 2.086, 10.742], [1.886, 0.63, 3.593], [5.302, 4.345, 6.949], [6.226, 2.942, 4.687], [9.929, 8.437, 8.211], [0.944, 6.528, 7.742], [3.657, 6.074, 8.483], [7.048, 6.681, 6.801], [3.476, 5.857, 2.885], [3.356, 10.693, 0.693], [8.58, 4.52, 3.763], [6.136, 9.838, 0.889], [9.942, 5.001, 1.466], [5.567, 9.278, 5.049], [1.029, 4.829, 10.349], [0.406, 9.171, 3.121], [8.205, 0.869, 0.656], [2.29, 3.843, 7.83], [10.193, 1.056, 2.855], [7.463, 3.536, 0.4], [5.725, 1.412, 6.753], [4.223, 8.684, 7.653], [5.589, 1.589, 1.47], [0.558, 3.202, 5.264], [3.191, 10.571, 5.923], [6.677, 5.109, 8.94], [0.067, 7.265, 0.36], [4.798, 0.877, 3.571], [1.18, 9.398, 7.19], [1.386, 0.319, 9.34], [9.065, 7.177, 3.047], [5.844, 1.935, 9.564], [8.132, 9.951, 3.184], [6.529, 10.185, 8.687], [7.417, 1.878, 3.099], [7.454, 6.096, 1.052]], "Si": [[4.921, 8.328, 3.853], [10.667, 0.537, 10.105], [5.754, 2.222, 3.112], [6.686, 5.188, 7.289], [0.418, 10.723, 3.635], [10.487, 5.724, 0.096]]}}, "structure_relaxed_by_dft": {"cubic_cell_side_angstrom": 10.701, "positions_angstrom": {"Al": [[4.064, 9.036, 6.05], [4.747, 10.542, 1.755], [0.886, 8.125, 8.486], [8.486, 9.622, 8.465], [10.453, 1.699, 5.803], [7.933, 3.476, 5.017], [8.483, 5.605, 2.37], [7.66, 5.063, 10.295], [3.285, 0.915, 4.543], [2.618, 6.288, 4.34], [2.919, 0.824, 10.016], [3.78, 7.707, 8.96], [10.179, 9.272, 6.444], [1.963, 3.062, 6.252], [2.134, 0.115, 7.465], [5.072, 2.878, 5.983], [5.417, 0.757, 8.253], [10.492, 7.59, 3.85]], "Ca": [[7.208, 0.392, 5.296], [5.294, 6.734, 1.401], [1.707, 8.877, 0.99], [8.992, 8.547, 1.163], [0.178, 4.158, 3.315], [4.455, 3.988, 9.201], [9.326, 6.255, 7.4], [7.619, 7.89, 4.927]], "Ge": [[3.554, 4.355, 1.933], [6.303, 9.062, 10.069], [1.38, 3.218, 0.156], [2.339, 5.502, 7.462], [6.833, 1.958, 0.22], [8.486, 0.672, 2.371]], "O": [[4.69, 3.447, 2.873], [8.442, 9.781, 6.661], [0.981, 6.352, 3.779], [3.67, 0.573, 8.442], [2.238, 8.238, 9.581], [2.574, 5.222, 5.726], [3.43, 2.486, 5.404], [4.28, 4.924, 0.489], [10.567, 10.131, 0.517], [1.203, 1.503, 6.86], [3.568, 7.758, 4.814], [9.93, 7.82, 5.482], [5.981, 7.169, 3.49], [9.258, 5.483, 9.639], [7.878, 4.349, 6.565], [8.782, 2.022, 5.526], [10.564, 10.668, 5.178], [1.923, 3.583, 1.863], [2.876, 2.552, 10.277], [9.438, 0.353, 8.943], [7.947, 8.537, 9.853], [4.218, 8.998, 2.591], [5.085, 7.814, 10.114], [0.056, 2.096, 10.673], [1.897, 0.619, 3.552], [5.253, 4.341, 6.895], [6.199, 2.936, 4.65], [9.863, 8.399, 8.173], [0.926, 6.488, 7.731], [3.651, 6.046, 8.447], [6.99, 6.686, 6.764], [3.462, 5.834, 2.878], [3.354, 10.613, 0.692], [8.536, 4.491, 3.726], [6.133, 9.764, 0.936], [9.9, 4.993, 1.44], [5.535, 9.232, 5.029], [1.045, 4.822, 10.266], [0.413, 9.112, 3.106], [8.18, 0.857, 0.627], [2.294, 3.789, 7.819], [10.157, 1.07, 2.844], [7.437, 3.54, 0.41], [5.689, 1.409, 6.698], [4.234, 8.664, 7.646], [5.564, 1.581, 1.444], [0.541, 3.19, 5.231], [3.166, 10.513, 5.893], [6.621, 5.1, 8.89], [0.071, 7.254, 0.31], [4.792, 0.852, 3.541], [1.179, 9.336, 7.168], [1.375, 0.323, 9.295], [9.015, 7.148, 3.028], [5.823, 1.94, 9.493], [8.116, 9.893, 3.184], [6.514, 10.145, 8.661], [7.397, 1.871, 3.07], [7.419, 6.094, 1.034]], "Si": [[4.89, 8.257, 3.852], [10.595, 0.54, 10.051], [5.737, 2.212, 3.08], [6.629, 5.189, 7.243], [0.426, 10.667, 3.614], [10.442, 5.707, 0.063]]}}, "run_times": ["melt and quench on the learned potential PET-MAD-S 1.6 (with VASP's single points, to correct its pressure), 6 runs (97 to 104 atoms): 7,165 to 9,199 s each on 4 vCPUs (AMD EPYC, Intel Xeon).", "r²SCAN+rVV10 relaxation in VASP, 6 runs (97 to 104 atoms): 341 to 2,656 s each on 16 vCPUs (AMD EPYC, Intel Xeon).", "r²SCAN response to a field in VASP, 4 runs (97 to 104 atoms): 755 to 2,628 s each on 16 vCPUs (AMD EPYC, Intel Xeon).", "r²SCAN+rVV10 force constants in VASP, 4 runs (97 to 104 atoms): 928 to 1,425 s each on 16 vCPUs (AMD EPYC, Intel Xeon).", "r²SCAN+rVV10 elastic constants in VASP, 6 runs (97 to 104 atoms): 1,405 to 2,613 s each on 16 vCPUs (AMD EPYC).", "HSE06 levels in VASP, 4 runs (97 to 104 atoms): 140 to 389 s each on 16 vCPUs (AMD EPYC, Intel Xeon).", "r²SCAN optical spectrum in VASP, 4 runs (97 to 104 atoms): 397 to 1,049 s each on 16 vCPUs (AMD EPYC, Intel Xeon)."]}